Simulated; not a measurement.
{"formula": "Li3AlGeO5", "space_group": "Pna2_1", "property": "Pockels effect", "method": {"name": "r²SCAN perturbation theory for χ⁽²⁾, the Raman tensors, the Born charges and the vibrations at Γ, in a clamped cell at 0 K and at low optical frequency", "program": "The DFT code, with our own scripts for combining those by Veithen, Gonze and Ghosez's formula", "known_error": "In our tests on ten bulk crystals with gaps over 1.5 eV in r²SCAN, a main entry was typically 16% from the measured one and 0.6 to 1.3 times it, but three or four times off against films of AlN and GaN, and other entries were rougher."}, "notes": ["r is in Voigt's notation, with x, y and z along a, b and c. Symmetry gives the entries that aren't listed, and all change sign in the inverted crystal.", "Each largest value is over all polarisations of the light and directions of the field. The field's sense, which isn't given, is the one that makes r positive, and its parts' signs follow that.", "A field E changes the refractive index n by −n³rE/2.", "The remaining notes are on the crystal's structure and ground state.", "The gap in r²SCAN is typically 20 to 30% too narrow, by our tests."], "values": {"largest_r_pm_per_V": 1.85, "largest_n3r_pm_per_V": 8.77, "largest_n3r_over_the_permittivity_along_the_field_pm_per_V": 1.28, "of_the_largest_r": {"light_polarised": "along c", "field": "along c", "electrons_part_pm_per_V": 0.36, "ions_part_pm_per_V": 1.5, "clamped_permittivity_along_the_field": 6.87, "vibrations_that_give_most": [{"frequency_cm-1": 505, "part_pm_per_V": 0.54, "kinetic_energy": "65% on O and 23% on Li"}, {"frequency_cm-1": 608, "part_pm_per_V": 0.29, "kinetic_energy": "48% on Al and 48% on O"}]}, "r_pm_per_V": {"r33": 1.85, "r42": -0.65, "r23": -0.45, "r51": -0.44, "r13": -0.33}, "electrons_parts_pm_per_V": {"r33": 0.36, "r42": -0.14, "r23": -0.15, "r51": 0.0, "r13": 0.0}, "ions_parts_pm_per_V": {"r33": 1.5, "r42": -0.51, "r23": -0.3, "r51": -0.44, "r13": -0.33}, "refractive_indices_for_light_polarised": {"along a": 1.657, "along b": 1.655, "along c": 1.678}}, "structure": {"cell": {"a": 5.381, "b": 15.744, "c": 4.874}, "sites": [["Li", "4a", 0.1607, 0.0036, 0], ["Li", "4a", 0.1652, 0.1987, 0.0027], ["Li", "4a", 0.1798, 0.5991, 0.0026], ["Al", "4a", 0.1738, 0.7983, 0.0033], ["Ge", "4a", 0.1604, 0.4029, 0.9987], ["O", "4a", 0.1396, 0.2113, 0.4079], ["O", "4a", 0.1471, 0.6032, 0.4003], ["O", "4a", 0.1831, 0.9928, 0.3965], ["O", "4a", 0.1851, 0.8094, 0.3674], ["O", "4a", 0.1877, 0.3909, 0.3634]], "relaxed_in": "r²SCAN", "starting_structure": "a calculated one from the Materials Project"}, "ground_state": {"method": "r²SCAN", "program": "dft", "energy_above_hull_meV_per_atom": 0, "magnetic_order": "none"}, "notes_on_the_results": {"notes": ["The electrons' response keeps r²SCAN's own gap, which is about 4.9 eV on its k-mesh, though a mesh can miss the band edges. The cell is clamped, as above its acoustic resonances, so the part that a piezoelectric strain adds is left out.", "The product n³r is largest for about the same light and field as r.", "The ratio of n³r to the clamped permittivity along the field is largest for about the same light and field as r."]}, "run_times": {"this_property": ["r²SCAN DFPT Raman tensors and χ⁽²⁾ with their ground state (40 atoms, 12 k-points, 40-point k-mesh for the density and further k-points of its own for the field's response): 58 s on 16 vCPUs (AMD EPYC).", "r²SCAN DFPT Γ-point phonons, permittivity and Born charges with their ground state (40 atoms, 24 k-points, further k-points of its own for the field's response): 76 s on 16 vCPUs (AMD EPYC).", "Together these used 36 vCPU-minutes."]}}